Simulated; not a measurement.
{"formula": "Mg4PdPtSi2", "space_group": "P-6m2", "property": "electric field gradients and quadrupole couplings", "method": {"name": "r²SCAN", "program": "our DFT code", "known_error": "These runs use's own PAW data, which differ from the ground state's."}, "notes": ["The gradients are for atoms at rest. Vzz is the tensor's principal value of largest size. A coupling is the size of eQVzz/h, for the isotope's tabulated quadrupole moment Q (Stone, IAEA, INDC(NDS)-0833, 2021). A site's number counts its element's sites in the structure's order.", "Spin–orbit coupling is left out, which can move the gradients at and beside Pt. In our tests it moved some heavy elements' by next to nothing, and Bi's in Bi₂Se₃ by over half.", "We haven't compared a gradient at Pt with measurement, so the known error doesn't cover it."], "structure": {"cell": {"a": 4.279, "c": 8.559}, "sites": [["Mg", "2g", 0, 0, 0.3354], ["Mg", "2h", "1/3", "2/3", 0.1648], ["Pd", "1a", 0, 0, 0], ["Pt", "1d", "1/3", "2/3", 0.5], ["Si", "1e", "2/3", "1/3", 0], ["Si", "1f", "2/3", "1/3", 0.5]], "relaxed_in": "r²SCAN", "starting_structure": "a calculated one from the Open Quantum Materials Database"}, "values": {"sites": {"Mg1": {"Vzz_1e21_V_per_m2": 0.09, "asymmetry": 0.0, "isotope": "25Mg", "quadrupole_coupling_size_MHz": 0.417, "highest_NQR_line_MHz": 0.125}, "Mg2": {"Vzz_1e21_V_per_m2": 0.0}, "Pd": {"Vzz_1e21_V_per_m2": 6.48, "asymmetry": 0.0, "isotope": "105Pd", "quadrupole_coupling_size_MHz": 103, "highest_NQR_line_MHz": 31.0}, "Pt": {"Vzz_1e21_V_per_m2": 18.2, "asymmetry": 0.0, "Vzz_axis": "along c"}, "Si1": {"Vzz_1e21_V_per_m2": 5.74, "asymmetry": 0.0}, "Si2": {"Vzz_1e21_V_per_m2": 6.7, "asymmetry": 0.0}}}, "ground_state": {"method": "r²SCAN", "program": "our DFT code", "energy_above_hull_meV_per_atom": 21, "magnetic_order": "none"}, "notes_on_the_results": {"notes": ["By Löwdin's projections in our DFT code, Pt's d orbitals hold 9.20 electrons, and dxy + dx²−y² − (dxz + dyz)/2 − dz² is −0.05, with z along the axis of Vzz. These counts move charge from anions to cations, so they compare only between sites with like neighbours, and to about 0.03 electron. A positive imbalance makes Vzz more positive, but uneven p orbitals, which aren't counted, often outweigh it.", "At Mg2, Vzz is under 0.005 in size, and is counted as zero.", "The gradient at Pd and Pt is what is left of large parts that cancel. In our repeats of gradients over 0.3 × 10²¹ V/m² that passed our other checks, our DFT code's and VASP's sizes differed by over a quarter at 3 of 36 sites of Pd.", "At Mg1, Pd, Si1 and Si2, a coarser mesh of k-points may change the gradient by up to a quarter, or by 0.04 × 10²¹ V/m² where it is small."]}, "run_times": {"this_property": ["Our DFT code, r²SCAN single point with electric field gradients (8 atoms, 3,610 k-points): 2.0 min on 4 vCPUs (Intel Xeon).", "Our DFT code, r²SCAN single point with electric field gradients on a coarser k-mesh as a check (8 atoms, 1,800 k-points): 26 s on 4 vCPUs (Intel Xeon).", "Our DFT code, r²SCAN single point (8 atoms, 864 k-points): 22 s on 4 vCPUs (AMD EPYC).", "Together these used 11 vCPU-minutes."]}}